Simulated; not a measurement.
{"formula": "La3Rh6Sb2", "space_group": "Im-3m", "property": "electric field gradients and quadrupole couplings", "method": {"name": "r²SCAN", "program": "dft", "known_error": "In our tests on 74 crystals, none a known magnet or with a U, 83 quadrupole couplings lay typically 10% from the measured ones, but small ones can be far off, and in four salts with nearly degenerate d orbitals Fe's Mössbauer splittings were mostly 1.6 to 3 times too large."}, "notes": ["The gradients are for atoms at rest. Vzz is the tensor's principal value of largest size. A coupling is the size of eQVzz/h, for the isotope's tabulated quadrupole moment Q (Stone, IAEA, INDC(NDS)-0833, 2021).", "Spin–orbit coupling is left out, which can move the gradients at and beside Sb. In our tests it moved some heavy elements' by next to nothing, and Bi's in Bi₂Se₃ by over half.", "The gradients are those of the magnetic state, whose order, uneven filling of the orbitals or slight distortion can give a site a gradient or an asymmetry that the structure's symmetry forbids. Where it makes a site's atoms differ, the largest is given. An NQR line leaves out the hyperfine field of that order, which would split it.", "The remaining notes are on the crystal's structure and ground state.", "r²SCAN can give a metal moments that are too large, or that the real one lacks, and can choose the wrong order."], "caution": "Some of these results are doubtful; see the notes after them.", "values": {"sites": {"La": {"Vzz_1e21_V_per_m2": 17.6, "asymmetry": 0.0, "isotope": "139La", "quadrupole_coupling_size_MHz": 87.6, "highest_NQR_line_MHz": 18.8}, "Rh": {"Vzz_1e21_V_per_m2": -5.18, "asymmetry": 0.36}, "Sb": {"Vzz_1e21_V_per_m2": -25.2, "asymmetry": 0.0, "Vzz_axis": "along ⟨111⟩", "isotope": "121Sb", "quadrupole_coupling_size_MHz": 331, "highest_NQR_line_MHz": 99.2}}}, "structure": {"cell": {"a": 9.618}, "sites": [["La", "12e", 0.2901, 0, 0], ["Rh", "24h", 0, 0.3501, 0.3501], ["Sb", "8c", 0.25, 0.25, 0.25]], "relaxed_in": "r²SCAN", "starting_structure": "a calculated one from the Alexandria database"}, "ground_state": {"method": "r²SCAN", "program": "dft", "energy_above_hull_meV_per_atom": 24, "magnetic_order": "ferromagnetic", "kind_of_order_is_decided_in_this_method": false}, "notes_on_the_results": {"notes": ["Among the atoms of Sb, Vzz lies along 4 different directions.", "By Löwdin's projections, Sb's p orbital along the axis of Vzz holds 1.30 electrons, and the two across it 1.04 each on average. These counts move charge from anions to cations, so they compare only between sites with like neighbours, and to about 0.03 electron. In our tests such counts followed large changes of a gradient, but not always those of about 10%.", "At La and Rh, a coarser mesh of k-points may change the gradient by up to a quarter, or by 0.04 × 10²¹ V/m² where it is small.", "The remaining notes are on the crystal's structure and ground state.", "The magnetic order is undecided, since a rougher run with opposed spins, which are slight within the atomic spheres, ended near or below parallel spins and wasn't followed up."]}, "run_times": {"this_property": ["r²SCAN single point with electric field gradients, 2 runs (22 atoms, spin-polarised): 50 s (6×6×6 k-mesh) and 81 s (8×8×8 k-mesh) on 16 vCPUs (Intel Xeon).", "r²SCAN single point (22 atoms, 6×6×6 k-mesh, spin-polarised): 74 s on 16 vCPUs (Intel Xeon).", "Together these used 55 vCPU-minutes."]}}